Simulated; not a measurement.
{"material": "monolayer BiOI on Re(0001)", "family": "contacts to monolayer semiconductors", "design": {"channel": "BiOI", "contact": "Re", "face": null}, "system": "monolayer BiOI on Re(0001)", "channel": "BiOI", "contact": "Re", "contact_structure": "hcp", "contact_face": "(0001)", "method": "One unstrained sheet on a slab of the contact, relaxed in r²SCAN+rVV10 by our DFT code, with 0.1 eV of Gaussian smearing, from a structure that the learned potential PET-MAD had chosen and relaxed. The Fermi level and the electrostatic potential are from r²SCAN+rVV10 single points in our DFT code. The work of separation is from r²SCAN+rVV10 single points on the whole and its two parts, in our DFT code. The free sheet's HSE06 band edges, from our DFT code, with spin–orbit shifts from HSE06 runs with and without the coupling in our DFT code, are placed by the electrostatic potential at the sheet's innermost atoms. The values are the cells' weighted mean. The check against measurements used spin–orbit shifts from r²SCAN+rVV10 in VASP, and wasn't repeated with the shifts that are used here.", "check_against_measurements": {"summary": "Against published spectra of 18 monolayers on clean conductors (such as those of Bruix et al.), hole barriers were 0.20 eV off (root mean square, and 0.64 at worst), and the change from one channel to another 0.13 eV off, while three monolayer transistors' electron barriers (Xing et al. and Liu et al.) were 0.16 to 0.63 eV under the calculated ones. The change from one contact to another is much less sure: in those spectra it was 0.23 eV off, no better than predicting no change (0.20), and in devices, mostly of thicker flakes that were calculated as one sheet, it was 0.34 eV off against 0.42, a gain that rests on one laboratory's series, with only 5 of 14 large calculated changes measured at half their size or more. One more measured contact gave no result, as its relaxation didn't settle. A later comparison, with one spectrum each of MoSSe, WSSe, PtTe₂, phosphorene, arsenene and PbI₂ (such as that of Sakano et al.), was worse: their hole barriers were 0.38 eV off (0.73 for phosphorene), and a change of channel 0.41 eV, against 0.73 for predicting none. Beyond those, only the dichalcogenides of Mo and W, PtSe₂, InSe and GaSe were compared. The other properties, the metallic compounds and most of the other contacts weren't.", "properties": {"electron barrier": {"bar": "missed, with an error of 0.23 eV in a change of contact in spectra, against 0.20 for predicting no change, though it met the bar in devices and, over all the spectra, for a change of channel", "least_change_taken_as_resolved": "0.45 eV"}, "hole barrier": {"bar": "missed, with an error of 0.23 eV in a change of contact in spectra, against 0.20 for predicting no change, though it met the bar in devices and, over all the spectra, for a change of channel", "least_change_taken_as_resolved": "0.45 eV"}}, "failed": {"a barrier's change between two contacts, against spectra": "an error in a change of 0.23 eV, against a bar of 0.40 and 0.20 for predicting no change, though it beat that against devices"}}, "limits": "This is an ideal, clean and static contact to an undoped sheet, unlike a metal that is evaporated straight onto one. The free sheet's edges are moved rigidly, which leaves out the contact's screening of the gap and the mixing of their states. Barriers read from transistors can be far lower. Only pure Fe, Co and Ni have spin, and no charge density wave is looked for, though a contact's free top layer can relax into one. The sheet can shift one thin slab's work function by up to about 0.3 eV.", "caution": "Some of these results are doubtful; see the notes after them.", "definitions": "The electron barrier is the sheet's conduction edge less the Fermi level, and the hole barrier the Fermi level less its valence edge. The spacing is between the two facing planes of atoms. The work of separation parts the two without letting either relax.", "free_sheet": {"structure": "matlockite type", "lattice_A": [3.984, 3.984], "ionisation_energy_eV": 6.767, "electron_affinity_eV": 4.824}, "values": {"electron_barrier_eV": -0.721, "hole_barrier_eV": 2.664, "work_function_of_slab_underside_eV": 5.01, "vacuum_level_change_on_adding_sheet_eV": -0.863, "rigid_work_of_separation_J_per_m2": 0.796, "spacing_between_outer_planes_A": 2.688}, "cells": [{"contact_thickness": "4 planes", "contact_strains": [0.0239, -0.0147], "area_A2": 79.38, "weight": 0.5, "values": {"electron_barrier_eV": -0.703, "hole_barrier_eV": 2.646, "work_function_of_slab_underside_eV": 5.028, "vacuum_level_change_on_adding_sheet_eV": -0.865, "rigid_work_of_separation_J_per_m2": 0.829, "spacing_between_outer_planes_A": 2.685}, "largest_force_eV_per_A": 0.013, "structure_from_learned_potential": {"cell_A": [[3.984, 3.984, 0.0], [-11.953, 7.969, 0.0], [0.0, 0.0, 29.635]], "symbols": ["Bi", "I", "Bi", "O", "O", "I", "Bi", "I", "Bi", "O", "O", "I", "Bi", "I", "Bi", "O", "O", "I", "Bi", "I", "Bi", "O", "O", "I", "Bi", "I", "Bi", "O", "O", "I", "Re", "Re", "Re", "Re", "Re", "Re", "Re", "Re", "Re", "Re", "Re", "Re", "Re", "Re", "Re", "Re", "Re", "Re", "Re", "Re", "Re", "Re", "Re", "Re", "Re", "Re", "Re", "Re", "Re", "Re", "Re", "Re", "Re", "Re", "Re", "Re", "Re", "Re", "Re", "Re", "Re", "Re", "Re", "Re", "Re", "Re", "Re", "Re"], "positions_A": [[-10.149, 14.108, 20.756], [-8.166, 16.105, 22.622], [-8.152, 16.092, 18.326], [-10.15, 16.093, 19.484], [-8.165, 14.114, 19.503], [-10.133, 14.1, 16.055], [-6.168, 10.128, 20.775], [-4.166, 12.106, 22.635], [-4.181, 12.123, 18.334], [-6.167, 12.11, 19.523], [-4.181, 10.118, 19.51], [-6.158, 10.128, 16.174], [-6.169, 14.114, 20.766], [-4.18, 16.103, 22.634], [-4.163, 16.091, 18.325], [-6.172, 16.105, 19.506], [-4.167, 14.11, 19.521], [-6.136, 14.088, 16.434], [-2.184, 6.142, 20.74], [-0.19, 8.129, 22.61], [-0.188, 8.129, 18.319], [-2.174, 8.126, 19.484], [-0.184, 6.137, 19.482], [-2.139, 6.099, 16.212], [-2.18, 10.124, 20.751], [-0.176, 12.101, 22.618], [-0.207, 12.133, 18.324], [-2.176, 12.123, 19.512], [-0.186, 10.114, 19.482], [-2.226, 10.17, 16.363], [-7.291, 9.311, 13.522], [-4.652, 8.632, 13.458], [-9.313, 7.289, 13.519], [-6.65, 6.648, 13.564], [-3.995, 5.987, 13.498], [-1.353, 5.335, 13.516], [1.315, 4.675, 13.512], [-5.987, 3.996, 13.493], [-3.349, 3.346, 13.496], [-0.693, 2.67, 13.509], [1.982, 2.002, 13.586], [-0.017, 0.016, 13.442], [-6.198, 8.19, 11.405], [-3.542, 7.526, 11.405], [-8.19, 6.198, 11.405], [-5.534, 5.534, 11.405], [-2.878, 4.87, 11.405], [-0.221, 4.206, 11.405], [2.435, 3.542, 11.405], [-0.885, 6.862, 11.405], [-2.214, 2.214, 11.405], [0.443, 1.55, 11.405], [-8.854, 8.854, 11.405], [-6.862, 10.847, 11.405], [-7.305, 9.297, 9.107], [-4.648, 8.633, 9.107], [-9.297, 7.305, 9.107], [-6.641, 6.641, 9.107], [-3.984, 5.977, 9.107], [-1.328, 5.313, 9.107], [1.328, 4.648, 9.107], [-5.977, 3.984, 9.107], [-3.32, 3.32, 9.107], [-0.664, 2.656, 9.107], [1.992, 1.992, 9.107], [0.0, 0.0, 9.107], [-6.198, 8.19, 7.0], [-3.542, 7.526, 7.0], [-8.19, 6.198, 7.0], [-5.534, 5.534, 7.0], [-2.878, 4.87, 7.0], [-0.221, 4.206, 7.0], [2.435, 3.542, 7.0], [-0.885, 6.862, 7.0], [-2.214, 2.214, 7.0], [0.443, 1.55, 7.0], [-8.854, 8.854, 7.0], [-6.862, 10.847, 7.0]]}, "structure_after_dft": {"cell_A": [[3.984, 3.984, 0.0], [-11.953, 7.969, 0.0], [0.0, 0.0, 29.635]], "symbols": ["Bi", "I", "Bi", "O", "O", "I", "Bi", "I", "Bi", "O", "O", "I", "Bi", "I", "Bi", "O", "O", "I", "Bi", "I", "Bi", "O", "O", "I", "Bi", "I", "Bi", "O", "O", "I", "Re", "Re", "Re", "Re", "Re", "Re", "Re", "Re", "Re", "Re", "Re", "Re", "Re", "Re", "Re", "Re", "Re", "Re", "Re", "Re", "Re", "Re", "Re", "Re", "Re", "Re", "Re", "Re", "Re", "Re", "Re", "Re", "Re", "Re", "Re", "Re", "Re", "Re", "Re", "Re", "Re", "Re", "Re", "Re", "Re", "Re", "Re", "Re"], "positions_A": [[-10.164, 14.133, 20.622], [-8.175, 16.128, 22.471], [-8.162, 16.116, 18.186], [-10.16, 16.117, 19.374], [-8.17, 14.142, 19.39], [-10.168, 14.138, 16.117], [-6.177, 10.146, 20.682], [-4.182, 12.136, 22.499], [-4.184, 12.138, 18.236], [-6.175, 12.127, 19.427], [-4.197, 10.146, 19.422], [-6.162, 10.133, 16.143], [-6.191, 14.144, 20.651], [-4.196, 16.133, 22.487], [-4.159, 16.096, 18.22], [-6.189, 16.123, 19.389], [-4.174, 14.129, 19.428], [-6.155, 14.109, 16.384], [-2.192, 6.16, 20.612], [-0.196, 8.149, 22.467], [-0.201, 8.153, 18.18], [-2.185, 8.155, 19.38], [-0.196, 6.159, 19.376], [-2.197, 6.166, 16.18], [-2.174, 10.126, 20.642], [-0.186, 12.123, 22.479], [-0.233, 12.17, 18.209], [-2.193, 12.15, 19.422], [-0.202, 10.138, 19.381], [-2.242, 10.196, 16.348], [-7.308, 9.308, 13.552], [-4.652, 8.634, 13.529], [-9.31, 7.306, 13.552], [-6.637, 6.635, 13.574], [-3.987, 5.976, 13.545], [-1.336, 5.318, 13.556], [1.323, 4.67, 13.546], [-5.977, 3.986, 13.545], [-3.332, 3.33, 13.544], [-0.687, 2.66, 13.545], [1.978, 2.004, 13.583], [-0.012, 0.01, 13.522], [-6.198, 8.19, 11.479], [-3.542, 7.526, 11.479], [-8.19, 6.198, 11.479], [-5.534, 5.534, 11.479], [-2.878, 4.87, 11.479], [-0.221, 4.206, 11.479], [2.435, 3.542, 11.479], [-0.885, 6.862, 11.479], [-2.214, 2.214, 11.479], [0.443, 1.55, 11.479], [-8.854, 8.854, 11.479], [-6.862, 10.847, 11.479], [-7.305, 9.297, 9.15], [-4.648, 8.633, 9.15], [-9.297, 7.305, 9.15], [-6.641, 6.641, 9.15], [-3.984, 5.977, 9.15], [-1.328, 5.313, 9.15], [1.328, 4.648, 9.15], [-5.977, 3.984, 9.15], [-3.32, 3.32, 9.15], [-0.664, 2.656, 9.15], [1.992, 1.992, 9.15], [0.0, 0.0, 9.15], [-6.198, 8.19, 7.077], [-3.542, 7.526, 7.077], [-8.19, 6.198, 7.077], [-5.534, 5.534, 7.077], [-2.878, 4.87, 7.077], [-0.221, 4.206, 7.077], [2.435, 3.542, 7.077], [-0.885, 6.862, 7.077], [-2.214, 2.214, 7.077], [0.443, 1.55, 7.077], [-8.854, 8.854, 7.077], [-6.862, 10.847, 7.077]]}}, {"contact_thickness": "5 planes", "contact_strains": [0.0239, -0.0147], "area_A2": 79.38, "weight": 0.5, "values": {"electron_barrier_eV": -0.739, "hole_barrier_eV": 2.682, "work_function_of_slab_underside_eV": 4.991, "vacuum_level_change_on_adding_sheet_eV": -0.861, "rigid_work_of_separation_J_per_m2": 0.764, "spacing_between_outer_planes_A": 2.692}, "largest_force_eV_per_A": 0.027, "structure_from_learned_potential": {"cell_A": [[3.984, 3.984, 0.0], [-11.953, 7.969, 0.0], [0.0, 0.0, 31.879]], "symbols": ["Bi", "I", "Bi", "O", "O", "I", "Bi", "I", "Bi", "O", "O", "I", "Bi", "I", "Bi", "O", "O", "I", "Bi", "I", "Bi", "O", "O", "I", "Bi", "I", "Bi", "O", "O", "I", "Re", "Re", "Re", "Re", "Re", "Re", "Re", "Re", "Re", "Re", "Re", "Re", "Re", "Re", "Re", "Re", "Re", "Re", "Re", "Re", "Re", "Re", "Re", "Re", "Re", "Re", "Re", "Re", "Re", "Re", "Re", "Re", "Re", "Re", "Re", "Re", "Re", "Re", "Re", "Re", "Re", "Re", "Re", "Re", "Re", "Re", "Re", "Re", "Re", "Re", "Re", "Re", "Re", "Re", "Re", "Re", "Re", "Re", "Re", "Re"], "positions_A": [[-10.168, 14.132, 22.998], [-8.186, 16.128, 24.864], [-8.173, 16.119, 20.568], [-10.17, 16.119, 21.725], [-8.185, 14.14, 21.745], [-10.154, 14.124, 18.299], [-6.189, 10.154, 23.017], [-4.187, 12.13, 24.879], [-4.2, 12.147, 20.574], [-6.188, 12.135, 21.766], [-4.202, 10.143, 21.753], [-6.183, 10.152, 18.424], [-6.188, 14.14, 23.007], [-4.2, 16.127, 24.876], [-4.183, 16.116, 20.567], [-6.194, 16.131, 21.747], [-4.187, 14.136, 21.764], [-6.154, 14.108, 18.672], [-2.204, 6.167, 22.984], [-0.209, 8.152, 24.853], [-0.21, 8.156, 20.562], [-2.194, 8.15, 21.728], [-0.205, 6.162, 21.723], [-2.166, 6.134, 18.437], [-2.201, 10.15, 22.995], [-0.198, 12.125, 24.863], [-0.228, 12.158, 20.566], [-2.197, 12.147, 21.756], [-0.206, 10.139, 21.726], [-2.248, 10.198, 18.617], [-7.293, 9.311, 15.756], [-4.653, 8.633, 15.688], [-9.314, 7.29, 15.753], [-6.65, 6.648, 15.799], [-3.995, 5.986, 15.733], [-1.353, 5.334, 15.745], [1.313, 4.675, 15.745], [-5.989, 3.993, 15.731], [-3.349, 3.346, 15.73], [-0.693, 2.671, 15.742], [1.981, 2.002, 15.818], [-0.018, 0.016, 15.674], [-6.198, 8.19, 13.63], [-3.542, 7.526, 13.63], [-8.19, 6.198, 13.63], [-5.534, 5.534, 13.63], [-2.878, 4.87, 13.63], [-0.221, 4.206, 13.63], [2.435, 3.542, 13.63], [-0.885, 6.862, 13.63], [-2.214, 2.214, 13.63], [0.443, 1.55, 13.63], [-8.854, 8.854, 13.63], [-6.862, 10.847, 13.63], [-7.305, 9.297, 11.377], [-4.648, 8.633, 11.377], [-9.297, 7.305, 11.377], [-6.641, 6.641, 11.377], [-3.984, 5.977, 11.377], [-1.328, 5.313, 11.377], [1.328, 4.648, 11.377], [-5.977, 3.984, 11.377], [-3.32, 3.32, 11.377], [-0.664, 2.656, 11.377], [1.992, 1.992, 11.377], [0.0, 0.0, 11.377], [-6.198, 8.19, 9.113], [-3.542, 7.526, 9.113], [-8.19, 6.198, 9.113], [-5.534, 5.534, 9.113], [-2.878, 4.87, 9.113], [-0.221, 4.206, 9.113], [2.435, 3.542, 9.113], [-0.885, 6.862, 9.113], [-2.214, 2.214, 9.113], [0.443, 1.55, 9.113], [-8.854, 8.854, 9.113], [-6.862, 10.847, 9.113], [-7.305, 9.297, 7.0], [-4.648, 8.633, 7.0], [-9.297, 7.305, 7.0], [-6.641, 6.641, 7.0], [-3.984, 5.977, 7.0], [-1.328, 5.313, 7.0], [1.328, 4.648, 7.0], [-5.977, 3.984, 7.0], [-3.32, 3.32, 7.0], [-0.664, 2.656, 7.0], [1.992, 1.992, 7.0], [0.0, 0.0, 7.0]]}, "structure_after_dft": {"cell_A": [[3.984, 3.984, 0.0], [-11.953, 7.969, 0.0], [0.0, 0.0, 31.879]], "symbols": ["Bi", "I", "Bi", "O", "O", "I", "Bi", "I", "Bi", "O", "O", "I", "Bi", "I", "Bi", "O", "O", "I", "Bi", "I", "Bi", "O", "O", "I", "Bi", "I", "Bi", "O", "O", "I", "Re", "Re", "Re", "Re", "Re", "Re", "Re", "Re", "Re", "Re", "Re", "Re", "Re", "Re", "Re", "Re", "Re", "Re", "Re", "Re", "Re", "Re", "Re", "Re", "Re", "Re", "Re", "Re", "Re", "Re", "Re", "Re", "Re", "Re", "Re", "Re", "Re", "Re", "Re", "Re", "Re", "Re", "Re", "Re", "Re", "Re", "Re", "Re", "Re", "Re", "Re", "Re", "Re", "Re", "Re", "Re", "Re", "Re", "Re", "Re"], "positions_A": [[-10.179, 14.15, 22.863], [-8.193, 16.148, 24.709], [-8.183, 16.139, 20.431], [-10.179, 16.138, 21.614], [-8.188, 14.163, 21.627], [-10.186, 14.158, 18.346], [-6.194, 10.165, 22.921], [-4.201, 12.156, 24.736], [-4.203, 12.159, 20.476], [-6.193, 12.147, 21.664], [-4.215, 10.166, 21.66], [-6.183, 10.158, 18.371], [-6.209, 14.164, 22.889], [-4.214, 16.153, 24.727], [-4.175, 16.114, 20.459], [-6.207, 16.144, 21.626], [-4.191, 14.149, 21.665], [-6.169, 14.126, 18.621], [-2.212, 6.183, 22.853], [-0.213, 8.168, 24.706], [-0.216, 8.171, 20.424], [-2.201, 8.173, 21.616], [-0.214, 6.18, 21.614], [-2.212, 6.185, 18.399], [-2.192, 10.148, 22.879], [-0.203, 12.142, 24.72], [-0.251, 12.19, 20.448], [-2.21, 12.17, 21.66], [-0.218, 10.157, 21.617], [-2.263, 10.219, 18.592], [-7.31, 9.312, 15.777], [-4.654, 8.637, 15.748], [-9.313, 7.308, 15.778], [-6.639, 6.639, 15.807], [-3.988, 5.979, 15.768], [-1.339, 5.323, 15.779], [1.32, 4.674, 15.77], [-5.98, 3.988, 15.768], [-3.333, 3.332, 15.768], [-0.691, 2.664, 15.77], [1.974, 2.009, 15.815], [-0.015, 0.014, 15.741], [-6.198, 8.19, 13.68], [-3.542, 7.526, 13.68], [-8.19, 6.198, 13.68], [-5.534, 5.534, 13.68], [-2.878, 4.87, 13.68], [-0.221, 4.206, 13.68], [2.435, 3.542, 13.68], [-0.885, 6.862, 13.68], [-2.214, 2.214, 13.68], [0.443, 1.55, 13.68], [-8.854, 8.854, 13.68], [-6.862, 10.847, 13.68], [-7.305, 9.297, 11.42], [-4.648, 8.633, 11.42], [-9.297, 7.305, 11.42], [-6.641, 6.641, 11.42], [-3.984, 5.977, 11.42], [-1.328, 5.313, 11.42], [1.328, 4.648, 11.42], [-5.977, 3.984, 11.42], [-3.32, 3.32, 11.42], [-0.664, 2.656, 11.42], [1.992, 1.992, 11.42], [0.0, 0.0, 11.42], [-6.198, 8.19, 9.176], [-3.542, 7.526, 9.176], [-8.19, 6.198, 9.176], [-5.534, 5.534, 9.176], [-2.878, 4.87, 9.176], [-0.221, 4.206, 9.176], [2.435, 3.542, 9.176], [-0.885, 6.862, 9.176], [-2.214, 2.214, 9.176], [0.443, 1.55, 9.176], [-8.854, 8.854, 9.176], [-6.862, 10.847, 9.176], [-7.305, 9.297, 7.07], [-4.648, 8.633, 7.07], [-9.297, 7.305, 7.07], [-6.641, 6.641, 7.07], [-3.984, 5.977, 7.07], [-1.328, 5.313, 7.07], [1.328, 4.648, 7.07], [-5.977, 3.984, 7.07], [-3.32, 3.32, 7.07], [-0.664, 2.656, 7.07], [1.992, 1.992, 7.07], [0.0, 0.0, 7.07]]}}], "notes_on_the_results": {"notes": ["in the slab's own method the sheet's conduction edge lies at −0.57 eV from the Fermi level, so with 0.1 eV of smearing electrons enter that band and hold the Fermi level there; the electron barrier uses HSE06's edge with its spin–orbit shift, which lies at −0.16 eV from that one", "a negative electron barrier means that there is none, and its size is overstated, by up to 0.16 eV, since in the slab's own method, which has no spin–orbit coupling, that band begins to fill so much later", "some of the sheet's atoms lie about a bond's length from the contact's, so mixed states may lie in its gap"]}, "run_times": ["starting structure from the learned potential PET-MAD, 2 runs (78 to 90 atoms): 60 to 68 s each on 16 vCPUs (AMD EPYC).", "r²SCAN+rVV10 relaxation in our DFT code, 2 runs (78 to 90 atoms): 794 to 1,266 s each on 16 vCPUs (AMD EPYC).", "r²SCAN+rVV10 single point in our DFT code, 2 runs (78 to 90 atoms): 157 to 245 s each on 60 vCPUs (AMD EPYC, Intel Xeon).", "r²SCAN+rVV10 single points on the whole and its two parts in our DFT code, 2 runs (78 to 90 atoms): 270 to 459 s each on 16 vCPUs (AMD EPYC).", "HSE06 run on the free sheet of BiOI for its spin–orbit shifts, without the coupling, started from r²SCAN, in our DFT code (6 atoms): 30 s on 16 vCPUs (Intel Xeon).", "HSE06 run on the free sheet of BiOI for its spin–orbit shifts, with the coupling, started from r²SCAN, in our DFT code (6 atoms): 369 s on 16 vCPUs (Intel Xeon)."]}